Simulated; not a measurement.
{"formula": "KNa7Pb2O7", "space_group": "P2_1/c", "property": "spin–orbit splittings at the band edges", "method": {"name": "r²SCAN with spin–orbit coupling", "program": "dft", "known_error": "In our tests on 11 semiconductors with no atom heavier than tellurium, r²SCAN's split-off energies were typically 5% under the measured ones (in Carrier and Wei, arXiv:cond-mat/0403409), while its gaps are usually too narrow, and its spin splittings have had only one test against measurement (Sakano et al., arXiv:1205.3005)."}, "notes": ["The bands, and so the gap, were made self-consistent with spin–orbit coupling, with no atom moved.", "The crystal has an inversion, which with time reversal keeps every level twofold, so no band's spins are split.", "Coordinates of k are in the reciprocal axes of the conventional cell.", "The remaining notes are on the crystal's structure and ground state.", "The gap in r²SCAN is typically 20 to 30% too narrow, by our tests."], "values": {"r²SCAN_gap_without_the_coupling_eV": 1.11, "r²SCAN_gap_with_the_coupling_eV": 1.11, "valence_top_at": "zone-boundary point k = (0.5, 0, 0)", "conduction_bottom_at": "Γ", "valence_spin_splitting_meV": 0, "valence_spin_splitting_coefficient_α_eV_Å": 0, "conduction_spin_splitting_meV": 0, "conduction_spin_splitting_coefficient_α_eV_Å": 0}, "structure": {"cell": {"a": 17.522, "b": 5.929, "c": 10.601, "beta": 90.34}, "sites": [["K", "4e", 0.0362, 0.0178, 0.3605], ["Na", "4e", 0.0793, 0.0586, 0.0703], ["Na", "4e", 0.2059, 0.0978, 0.4092], ["Na", "4e", 0.2461, 0.6432, 0.542], ["Na", "4e", 0.3055, 0.1799, 0.6672], ["Na", "4e", 0.3218, 0.7148, 0.7944], ["Na", "4e", 0.3641, 0.1662, 0.9209], ["Na", "4e", 0.4711, 0.1696, 0.1865], ["Pb", "4e", 0.1425, 0.5664, 0.2492], ["Pb", "4e", 0.4225, 0.686, 0.0593], ["O", "4e", 0.0469, 0.516, 0.3611], ["O", "4e", 0.1182, 0.0654, 0.5717], ["O", "4e", 0.1665, 0.5916, 0.7215], ["O", "4e", 0.2401, 0.0449, 0.8452], ["O", "4e", 0.3191, 0.5287, 0.9852], ["O", "4e", 0.3613, 0.5117, 0.6191], ["O", "4e", 0.4165, 0.5123, 0.242]], "relaxed_in": "r²SCAN", "starting_structure": "a calculated one from the Materials Project"}, "ground_state": {"method": "r²SCAN", "program": "dft", "energy_above_hull_meV_per_atom": 2, "magnetic_order": "none"}, "notes_on_the_results": {"notes": ["Without the coupling, neither edge is a threefold level that lies clear of the other bands, so no split-off energy is given."]}, "run_times": {"this_property": ["r²SCAN+SOC single point with band energies (68 atoms, 12 k-points, with a search for the band edges over many further k-points): 82 s on 16 vCPUs (AMD EPYC)."]}}